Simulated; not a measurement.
{"formula": "Sc2Zn16Si", "space_group": "R3m", "property": "optical response and colour of a metal", "method": {"name": "r²SCAN", "program": "dft", "known_error": "In our tests on 21 metals, its reflectance near 633 nm missed the measured one by 4 percentage points in the median, but by 19 to 28 in copper, TiN and AuAl₂, and in an earlier test by 38 in VN."}, "notes": ["The spectrum is that of independent particles, without local fields or spin–orbit coupling. The free electrons' damping isn't calculated, but taken as 0.1 eV. The transitions between bands are smeared by 0.1 eV, and their lifetimes, which would smooth peaks and dips, are left out.", "A reflectance is a flat surface's at normal incidence, and the colour is that of its mirror reflection in daylight. They and ε are means over polarisations. The film is free-standing and has that mean ε, and the sunlight is AM1.5G. The sphere is far smaller than the wavelength, and a value for a range is a mean over photon energy. The dip is the lowest clear local minimum from 390 to 750 nm, and its place is only rough.", "The lowest plasmon is taken as the first energy at which ε₁ rises through zero with an ε₂ under 2, or under 5 if that zero is sharp. The strongest peak of energy loss can lie far higher. Over 8 eV ε₁ often grazes zero, so the plasmon can be many eV wide, and another zero could have counted. Its energy hasn't been tested against measurement."], "structure": {"cell": {"a": 8.801, "c": 12.718}, "sites": [["Sc", "3a", 0, 0, 0], ["Sc", "3a", 0, 0, 0.3416], ["Zn", "3a", 0, 0, 0.5808], ["Zn", "9b", 0.1624, 0.8376, 0.1627], ["Zn", "9b", 0.1637, 0.8363, 0.5053], ["Zn", "9b", 0.1729, 0.8271, 0.8482], ["Zn", "18c", 0.0197, 0.3526, 0.3386], ["Si", "3a", 0, 0, 0.7765]], "relaxed_in": "r²SCAN", "starting_structure": "a calculated one from the Alexandria database"}, "values": {"unscreened_plasma_energy_of_free_electrons_eV": 4.04, "least_unscreened_plasma_energy_over_polarisations_eV": 3.78, "polarisation_of_plasmon_and_onset": "along c", "lowest_plasmon_eV": 13.13, "interband_onset_eV": null, "reflectance_percent": {"450 nm": 65, "550 nm": 60, "633 nm": 59, "650 nm": 59}, "permittivity_at_633_nm": {"ε1": 2.8, "ε2": 31}, "dip_in_reflectance": {"wavelength_nm": 700, "reflectance_percent": 58}, "interband_ε2": {"0.5 eV": 79, "0.75 eV": 55, "1 eV": 48, "1.25 eV": 36, "1.5 eV": 32, "2 eV": 30, "3 eV": 26, "5 eV": 5.5}, "colour_CIELAB": {"L*": 82, "a*": 1, "b*": -4, "C*": 4}, "sunlight_absorbed_by_an_opaque_piece_percent": 36, "daylight_through_a_10_nm_film_percent": 13, "width_of_hyperbolic_range_eV": 0.0, "absorption_of_a_small_sphere_in_water_um2_per_um3": {"400 to 700 nm": 8.2, "700 to 1350 nm": 4.1}, "mean_interband_ε2_from_800_to_2500_nm": 47}, "ground_state": {"method": "r²SCAN", "program": "dft", "energy_above_hull_meV_per_atom": 35, "magnetic_order": "none"}, "notes_on_the_results": {"notes": ["The free electrons' plasma energy is 4.04 eV (3.8 across c and 4.5 along c). The plasmon is given for light polarised along c, where the crystal conducts best. That polarisation's ε₁ first rises through zero at 1.30 eV, but with an ε₂ of 24 that is too damped to count as a plasmon. The lowest zero that is sharp, or has little loss, is the plasmon at 13.13 eV.", "For light polarised along c, the ε₂ of the transitions between bands is already over 1 at 0.3 eV, the lowest energy that is looked at, so no onset is given. A clear window, in which it stays under 1 just above the plasmon, is looked for only where the plasmon lies under 5 eV.", "At 633 nm, by axis, ε is −0.28 + 33i across c and 9.0 + 25i along c. Depending on the polarisation, it reflects 62% across c and 53% along c, a contrast of 8 points by the unrounded values.", "The absorption of a small sphere of it in water has no strong, clear peak between 0.5 and 5 eV, but rises to 47 μm² per μm³ by 5 eV. The sphere's plasmon needs ε₁ near −3.5 and a small ε₂.", "From 2.22 eV to 2.72 eV, ε₁ is negative for one polarisation and positive for another, and that is the widest of several such stretches. But to count as hyperbolic it has to be larger in size than ε₂ in both, and no such range is 0.05 eV wide. Within that stretch it comes nearest at 2.55 eV, where ε is −6.4 + 32i across c and 6.1 + 32i along c."]}, "run_times": {"this_property": ["r²SCAN single point with independent-particle optics (19 atoms, 200 k-points, 208 bands, k·p interpolation between the k-points): 5.6 min on 4 vCPUs (Intel Xeon)."]}}